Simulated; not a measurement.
{"series": "A molecule parts over two of the surface's atoms (the etchant: HF; the surface: chlorinated rutile TiO₂(110), with 2.6 terminal Cl and 2.6 bridging Cl per nm²; the site: 1; the cation's halogens: Cl; the atoms to which its halves are drawn: Ti and O)", "what_changes": "the proton's relay", "about": "These values are gathered from the members' own records, and the series may have further members that aren't given here. A pair of members is compared in the methods that have both. The methods disagree on it if two put it in opposite orders, each by more than any stated margin, and it's otherwise too close to tell if one is within that margin. Signs are counted likewise. A percentage is null where the mean size is within the margin. Agreement between methods doesn't show that they're right.", "quantities": [{"quantity": "the adsorption energy, in eV", "methods_and_checks": ["Plane-wave PAW DFT on slabs in the DFT code, with no zero-point terms. A learned potential proposed the structures, r²SCAN+rVV10 converged them, and any other method is a single point on those. This sort of step hasn't been checked against measurements. Where 17 saddles from the same search were set against experiments, mostly for small molecules on silicon and metals, r²SCAN+rVV10's energy from the gas was off by 0.38 eV on average (70% of their mean size), and too low in 16. RPBE has no dispersion term, so can put a state that dispersion binds, as it does a large adsorbed molecule, far too high. The methods' agreement is therefore also counted without it."], "members": [{"member": "HF", "note": "Its own record lists a doubt. Its path starts after some of the surface's atoms have changed their bonds, whose barrier wasn't calculated.", "r²SCAN+rVV10": -1.98, "HSE06-D3(BJ)": -1.71, "rev-vdW-DF2": -1.58, "RPBE": -0.42, "ωB97M-V": -1.78}, {"member": "H₂O", "note": "Its own record lists a doubt.", "r²SCAN+rVV10": -2.33, "HSE06-D3(BJ)": -2.12, "rev-vdW-DF2": -1.93, "RPBE": -0.65, "ωB97M-V": -2.21}, {"member": "none", "note": "Its own record lists a doubt. Its path starts after some of the surface's atoms have changed their bonds, whose barrier wasn't calculated.", "r²SCAN+rVV10": -0.99, "HSE06-D3(BJ)": -0.86, "rev-vdW-DF2": -0.8, "RPBE": -0.23, "ωB97M-V": -0.9}], "agreement": {"margin": 0.03, "all methods but RPBE": {"on_each_member's_sign": {"agree": 3, "disagree": 0}, "on_each_pair's_order": {"agree": 3, "disagree": 0}}, "all methods": {"on_each_member's_sign": {"agree": 3, "disagree": 0}, "on_each_pair's_order": {"agree": 3, "disagree": 0}}, "HSE06-D3(BJ) against r²SCAN+rVV10": {"on_each_member's_sign": {"agree": 3, "disagree": 0}, "on_each_pair's_order": {"agree": 3, "disagree": 0}, "mean_difference": 0.203, "mean_absolute_difference_as_percent_of_the_mean_size": 11.5, "mean_absolute_difference_in_changes_between_members_as_percent_of_their_mean_size": 10.4}, "rev-vdW-DF2 against r²SCAN+rVV10": {"on_each_member's_sign": {"agree": 3, "disagree": 0}, "on_each_pair's_order": {"agree": 3, "disagree": 0}, "mean_difference": 0.33, "mean_absolute_difference_as_percent_of_the_mean_size": 18.7, "mean_absolute_difference_in_changes_between_members_as_percent_of_their_mean_size": 15.7}, "ωB97M-V against r²SCAN+rVV10": {"on_each_member's_sign": {"agree": 3, "disagree": 0}, "on_each_pair's_order": {"agree": 3, "disagree": 0}, "mean_difference": 0.137, "mean_absolute_difference_as_percent_of_the_mean_size": 7.7, "mean_absolute_difference_in_changes_between_members_as_percent_of_their_mean_size": 8.2}, "RPBE against r²SCAN+rVV10": {"on_each_member's_sign": {"agree": 3, "disagree": 0}, "on_each_pair's_order": {"agree": 3, "disagree": 0}, "mean_difference": 1.33, "mean_absolute_difference_as_percent_of_the_mean_size": 75.5, "mean_absolute_difference_in_changes_between_members_as_percent_of_their_mean_size": 68.7}}}]}